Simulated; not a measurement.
{"material": "Mo₂S₃ on Ga₂AsSb(001)", "family": "metallic compounds on III–V and II–VI semiconductors", "design": {"semiconductor": "Ga2AsSb", "face": "(001)", "contact": "Mo2S3"}, "name": "Mo₂S₃ on Ga₂AsSb(001)", "semiconductor": "Ga2AsSb", "semiconductor_face": "(001)", "contact": "Mo2S3", "contact_structure": "relaxed from COD 1527605", "contact_space_group": "P2_1/m", "spin": "none, so any magnetic order is left out", "terminating_element": null, "segregated_element": null, "method": "Periodic cells of alternating semiconductor and contact, each with two interfaces and its own orientation of the contact, which takes the strain. The learned potential PET-MAD chose each cell's endings and arrangement. Our DFT code then relaxed all but the semiconductor's middle in r²SCAN (PAW, 480 eV). A barrier joins r²SCAN's Fermi level to the bulk's HSE06 band edges through the electrostatic potential in that middle, with spin–orbit coupling in the valence edge. It and the interface energy are means of the cell's two interfaces. The interface energy is against the bulk semiconductor and the strained contact, whose strain energy is the learned potential's, at the chemical potentials given, and against the pure element for any added atoms. A relaxation has settled once its forces are under 0.12 eV/Å and the next step promises under 0.03 eV, or once they are under 0.35 eV/Å and two steps have gained under 0.03 eV.", "check_against_measurements": {"summary": "This method failed its comparison with measurements on such contacts. Against 47 published barriers of cleanly laid contacts on III–V crystals, nearly all pure metals and two on an antimony-covered face, it was 0.30 eV off (root mean square), and 0.19 eV too low on average. The difference between two contacts on one crystal was 0.22 eV off, which is worse than the 0.17 eV of predicting none, though the difference between two semiconductors under one metal did beat that. These compounds, the ordered alloys and interface energies are unchecked. So these values are this method's, and aren't known to be a real contact's.", "properties": {}}, "notes": ["arsenic's chemical potential is against its layers as r²SCAN relaxed them, which lie much further apart than in grey arsenic", "every interface is clean and at 0 K; the search lets the outer 3 to 4 Å of each crystal mix, which for a reactive metal can take up most or all of the contact, as that may be only 11 Å thick", "the search is short and can miss the lowest arrangement, and the barriers have no image lowering or band bending", "the k-mesh is shifted to leave out the zone's centre, so states at a band's very edge aren't sampled; a negative barrier means that the Fermi level lies in the band, and its size is rough", "VASP supplied the band edges' small steps from the k-mesh to the true extrema, and the spin–orbit shift", "Ga₂AsSb is an ordered crystal, which stands for the alloy with equal parts", "a parent compound's calculated gap is 0.2 to 0.4 eV too narrow, so this crystal's is probably narrower than the real alloy's"], "caution": "Some of these results are doubtful; see the notes after them.", "electron_barrier_eV": 0.37, "hole_barrier_eV": 0.04, "hse06_band_gap_eV": 0.41, "interface_energy_J_per_m2": 0.27, "values_are": "means over the cells", "cells_without_a_result": 0, "barrier_standard_error_eV": 0.13, "barrier_standard_error_is": "from the difference between a cell's two interfaces", "chemical_potentials_against_the_elements_eV": {"Ga": -0.2, "As": -0.41, "Sb": -0.41, "Mo": -1.02, "S": -0.68}, "cells": [{"contact_face": "(10-1)", "contact_strains_percent": [-1.4, -3.0], "area_angstrom2": 87.2, "formula": "As25Ga52Mo24S47Sb20", "electron_barrier_eV": 0.48, "hole_barrier_eV": -0.07, "interface_energy_J_per_m2": 0.13, "k_mesh": [4, 4, 1], "largest_force_eV_per_angstrom": 0.083, "relaxation_settled": true, "thickest_mixed_layer_angstrom": 1.2, "contact_atoms": 71, "contact_atoms_over_3.6_angstrom_from_the_semiconductors": 58, "structure_from_the_learned_potential": {"lattice_angstrom": [[4.176, 8.351, 0.0], [-8.351, 4.176, 0.0], [1.864, -5.399, 43.311]], "species": ["Mo", "Mo", "Mo", "S", "S", "S", "S", "S", "S", "S", "S", "S", "S", "S", "S", "S", "S", "Ga", "Ga", "Ga", "Ga", "Ga", "Ga", "As", "As", "As", "As", "As", "Ga", "Ga", "Ga", "Ga", "Ga", "Sb", "Sb", "Sb", "Sb", "Sb", "Ga", "Ga", "Ga", "Ga", "Ga", "As", "As", "As", "As", "As", "Ga", "Ga", "Ga", "Ga", "Ga", "Sb", "Sb", "Sb", "Sb", "Sb", "Ga", "Ga", "Ga", "Ga", "Ga", "As", "As", "As", "As", "As", "Ga", "Ga", "Ga", "Ga", "Ga", "Sb", "Sb", "Sb", "Sb", "Sb", "Ga", "Ga", "Ga", "Ga", "Ga", "As", "As", "As", "As", "As", "Ga", "Ga", "Ga", "Ga", "Ga", "Sb", "Sb", "Sb", "Sb", "Sb", "Ga", "Ga", "Ga", "Ga", "Ga", "As", "As", "As", "As", "As", "Ga", "Ga", "Ga", "Ga", "Ga", "S", "S", "S", "S", "Ga", "S", "S", "S", "S", "S", "S", "S", "S", "S", "S", "S", "Mo", "Mo", "Mo", "Mo", "Mo", "Mo", "Mo", "Mo", "Mo", "Mo", "Mo", "Mo", "S", "S", "S", "S", "S", "S", "S", "S", "S", "S", "S", "S", "S", "S", "S", "S", "S", "S", "Mo", "Mo", "Mo", "Mo", "Mo", "Mo", "Mo", "Mo", "Mo"], "cartesian_positions_angstrom": [[1.311, 6.09, -18.153], [-1.438, 7.454, -18.159], [-4.222, 8.836, -18.016], [-3.614, 6.569, -17.918], [-6.428, 7.991, -17.89], [-0.842, 5.193, -17.905], [-0.763, 1.956, -17.387], [-3.488, 3.387, -17.404], [-6.315, 4.732, -17.324], [-1.991, 9.748, -17.349], [-4.879, 11.184, -17.33], [0.716, 8.343, -17.355], [-4.181, 8.814, -15.26], [-4.219, 5.69, -14.472], [0.433, 2.564, -14.421], [-0.018, 10.344, -14.396], [-0.483, 6.525, -14.379], [-5.664, 7.481, -14.082], [-2.695, 7.398, -14.077], [-4.192, 3.824, -13.104], [0.052, 8.525, -13.076], [-0.181, 4.475, -13.033], [0.143, 0.708, -13.028], [2.211, 8.426, -11.899], [2.004, 4.253, -11.883], [-2.054, 8.308, -11.836], [-6.252, 4.185, -11.785], [-2.192, 4.152, -11.721], [2.217, 6.325, -10.498], [-2.203, 10.414, -10.468], [-6.296, 6.34, -10.437], [-2.087, 6.274, -10.417], [-2.067, 2.085, -10.387], [0.062, 6.271, -8.926], [-0.052, 10.416, -8.913], [-4.187, 6.279, -8.868], [0.002, 2.099, -8.818], [-4.178, 10.431, -8.799], [-4.184, 4.162, -7.303], [-4.18, 8.33, -7.249], [0.005, 0.012, -7.251], [0.009, 4.211, -7.279], [-0.001, 8.341, -7.297], [-6.264, 4.176, -5.906], [2.088, 4.176, -5.906], [2.088, 8.351, -5.906], [-2.088, 4.176, -5.906], [-2.088, 8.351, -5.906], [-2.088, 10.439, -4.532], [-6.264, 6.264, -4.532], [2.088, 6.264, -4.532], [-2.088, 2.088, -4.532], [-2.088, 6.264, -4.532], [-4.176, 2.088, -2.952], [-4.176, 6.264, -2.952], [-4.176, 10.439, -2.952], [0.0, 2.088, -2.952], [0.0, 6.264, -2.952], [-4.176, 4.176, -1.374], [-4.176, 8.351, -1.374], [0.0, 0.0, -1.374], [0.0, 4.176, -1.374], [0.0, 8.351, -1.374], [-6.264, 4.176, -0.0], [2.088, 4.176, -0.0], [2.088, 8.351, -0.0], [-2.088, 4.176, -0.0], [-2.088, 8.351, -0.0], [-2.088, 10.439, 1.374], [-6.264, 6.264, 1.374], [2.088, 6.264, 1.374], [-2.088, 2.088, 1.374], [-2.088, 6.264, 1.374], [-4.176, 2.088, 2.953], [-4.176, 6.264, 2.953], [-4.176, 10.439, 2.953], [0.0, 2.088, 2.953], [0.0, 6.264, 2.953], [-4.176, 4.176, 4.532], [-4.176, 8.351, 4.532], [0.0, 0.0, 4.532], [0.0, 4.176, 4.532], [0.0, 8.351, 4.532], [-6.264, 4.176, 5.905], [2.088, 4.176, 5.905], [2.088, 8.351, 5.905], [-2.088, 4.176, 5.905], [-2.088, 8.351, 5.905], [-2.05, 10.428, 7.276], [-6.28, 6.274, 7.289], [2.046, 6.263, 7.278], [-2.049, 2.088, 7.29], [-2.117, 6.268, 7.295], [-4.179, 10.424, 8.771], [-4.123, 2.086, 8.867], [-4.211, 6.282, 8.878], [-0.041, 6.229, 8.903], [0.016, 2.108, 8.927], [-8.215, 4.101, 10.385], [-4.265, 8.413, 10.429], [-4.182, 4.18, 10.44], [0.006, 8.351, 10.459], [0.013, 4.179, 10.592], [2.226, 8.12, 11.678], [-2.152, 8.462, 11.72], [-6.201, 4.046, 11.832], [-2.181, 4.391, 11.896], [2.074, 4.163, 11.949], [-2.406, 6.5, 13.174], [-6.21, 6.129, 13.13], [2.495, 6.264, 13.302], [-2.238, 10.355, 13.319], [-1.605, 1.267, 13.545], [-2.958, 3.066, 13.546], [-4.321, 6.362, 14.323], [0.335, 1.808, 14.473], [-4.054, 10.416, 14.63], [-0.761, 7.459, 14.706], [1.549, 7.756, 14.947], [-0.904, 9.739, 15.089], [2.098, 5.361, 16.959], [-3.473, 8.214, 16.996], [-0.708, 6.876, 17.072], [-0.613, 3.531, 17.0], [-3.405, 4.859, 17.064], [-6.177, 6.309, 17.038], [-0.449, 0.32, 17.512], [-6.076, 3.174, 17.554], [-3.244, 1.656, 17.559], [1.612, 7.699, 17.59], [-4.059, 10.558, 17.613], [-1.346, 9.28, 17.64], [0.221, 5.028, 18.599], [-2.675, 6.455, 18.608], [-5.412, 7.846, 18.618], [0.508, 2.328, 18.71], [-2.193, 3.698, 18.737], [-5.055, 5.131, 18.744], [3.332, 7.952, 19.746], [0.576, 9.274, 19.741], [-2.246, 10.738, 19.761], [1.184, 7.023, 19.811], [-1.633, 8.464, 19.846], [-4.414, 9.854, 19.813], [1.299, 3.846, 20.302], [-1.46, 5.284, 20.262], [-4.265, 6.657, 20.317], [-1.411, 1.957, 20.426], [-4.16, 3.326, 20.427], [-6.965, 4.751, 20.438], [3.281, 7.863, 22.504], [0.51, 9.233, 22.529], [-2.255, 10.639, 22.509], [0.602, 5.974, 22.684], [-2.156, 7.354, 22.684], [-4.96, 8.742, 22.651], [0.73, 2.76, 23.005], [-2.015, 4.186, 23.094], [-4.812, 5.507, 23.006], [-1.491, 1.906, 23.132], [-4.144, 3.223, 23.142], [-7.022, 4.641, 23.091], [1.335, 7.515, 24.259], [-1.394, 8.874, 24.269], [-4.163, 10.275, 24.202], [1.762, 4.784, 24.348], [-1.045, 6.138, 24.382], [-3.814, 7.544, 24.334]]}, "structure_relaxed_in_r2scan": {"lattice_angstrom": [[4.176, 8.351, 0.0], [-8.351, 4.176, 0.0], [1.803, -5.335, 43.185]], "species": ["Mo", "Mo", "Mo", "S", "S", "S", "S", "S", "S", "S", "S", "S", "S", "S", "S", "S", "S", "Ga", "Ga", "Ga", "Ga", "Ga", "Ga", "As", "As", "As", "As", "As", "Ga", "Ga", "Ga", "Ga", "Ga", "Sb", "Sb", "Sb", "Sb", "Sb", "Ga", "Ga", "Ga", "Ga", "Ga", "As", "As", "As", "As", "As", "Ga", "Ga", "Ga", "Ga", "Ga", "Sb", "Sb", "Sb", "Sb", "Sb", "Ga", "Ga", "Ga", "Ga", "Ga", "As", "As", "As", "As", "As", "Ga", "Ga", "Ga", "Ga", "Ga", "Sb", "Sb", "Sb", "Sb", "Sb", "Ga", "Ga", "Ga", "Ga", "Ga", "As", "As", "As", "As", "As", "Ga", "Ga", "Ga", "Ga", "Ga", "Sb", "Sb", "Sb", "Sb", "Sb", "Ga", "Ga", "Ga", "Ga", "Ga", "As", "As", "As", "As", "As", "Ga", "Ga", "Ga", "Ga", "Ga", "S", "S", "S", "S", "Ga", "S", "S", "S", "S", "S", "S", "S", "S", "S", "S", "S", "Mo", "Mo", "Mo", "Mo", "Mo", "Mo", "Mo", "Mo", "Mo", "Mo", "Mo", "Mo", "S", "S", "S", "S", "S", "S", "S", "S", "S", "S", "S", "S", "S", "S", "S", "S", "S", "S", "Mo", "Mo", "Mo", "Mo", "Mo", "Mo", "Mo", "Mo", "Mo"], "cartesian_positions_angstrom": [[1.45, 6.013, -18.057], [-1.421, 7.448, -18.032], [-4.14, 8.782, -17.893], [-3.562, 6.506, -17.829], [-6.346, 7.916, -17.814], [-0.751, 5.179, -17.798], [-0.677, 1.902, -17.302], [-3.403, 3.338, -17.288], [-6.216, 4.716, -17.246], [-1.897, 9.717, -17.255], [-4.797, 11.147, -17.261], [0.808, 8.298, -17.326], [-4.098, 8.836, -15.191], [-4.211, 5.733, -14.346], [0.533, 2.871, -14.553], [0.013, 10.351, -14.263], [-0.481, 6.596, -14.335], [-5.664, 7.542, -14.034], [-2.663, 7.396, -13.958], [-4.237, 3.84, -12.962], [0.124, 8.524, -12.935], [-0.162, 4.477, -13.056], [0.127, 0.235, -13.757], [2.305, 8.393, -11.907], [1.99, 4.283, -11.821], [-2.027, 8.325, -11.754], [-6.372, 4.188, -11.852], [-2.152, 4.154, -11.704], [2.191, 6.376, -10.479], [-2.196, 10.491, -10.47], [-6.321, 6.291, -10.497], [-2.087, 6.259, -10.377], [-2.043, 2.026, -10.426], [0.058, 6.267, -8.89], [-0.034, 10.424, -8.924], [-4.218, 6.277, -8.878], [0.011, 2.088, -8.827], [-4.18, 10.44, -8.799], [-4.184, 4.163, -7.317], [-4.181, 8.333, -7.267], [0.006, 0.01, -7.258], [0.008, 4.193, -7.284], [-0.002, 8.355, -7.305], [-6.264, 4.176, -5.906], [2.088, 4.176, -5.906], [2.088, 8.351, -5.906], [-2.088, 4.176, -5.906], [-2.088, 8.351, -5.906], [-2.088, 10.439, -4.532], [-6.264, 6.264, -4.532], [2.088, 6.264, -4.532], [-2.088, 2.088, -4.532], [-2.088, 6.264, -4.532], [-4.176, 2.088, -2.952], [-4.176, 6.264, -2.952], [-4.176, 10.439, -2.952], [0.0, 2.088, -2.952], [0.0, 6.264, -2.952], [-4.176, 4.176, -1.374], [-4.176, 8.351, -1.374], [0.0, 0.0, -1.374], [0.0, 4.176, -1.374], [0.0, 8.351, -1.374], [-6.264, 4.176, -0.0], [2.088, 4.176, -0.0], [2.088, 8.351, -0.0], [-2.088, 4.176, -0.0], [-2.088, 8.351, -0.0], [-2.088, 10.439, 1.374], [-6.264, 6.264, 1.374], [2.088, 6.264, 1.374], [-2.088, 2.088, 1.374], [-2.088, 6.264, 1.374], [-4.176, 2.088, 2.953], [-4.176, 6.264, 2.953], [-4.176, 10.439, 2.953], [0.0, 2.088, 2.953], [0.0, 6.264, 2.953], [-4.176, 4.176, 4.532], [-4.176, 8.351, 4.532], [0.0, 0.0, 4.532], [0.0, 4.176, 4.532], [0.0, 8.351, 4.532], [-6.264, 4.176, 5.905], [2.088, 4.176, 5.905], [2.088, 8.351, 5.905], [-2.088, 4.176, 5.905], [-2.088, 8.351, 5.905], [-2.05, 10.425, 7.268], [-6.281, 6.274, 7.284], [2.046, 6.266, 7.272], [-2.051, 2.086, 7.288], [-2.113, 6.268, 7.292], [-4.177, 10.429, 8.758], [-4.127, 2.085, 8.858], [-4.213, 6.29, 8.866], [-0.039, 6.239, 8.894], [0.018, 2.114, 8.92], [-8.205, 4.105, 10.36], [-4.28, 8.421, 10.411], [-4.172, 4.18, 10.414], [0.0, 8.351, 10.442], [0.027, 4.192, 10.564], [2.23, 8.105, 11.658], [-2.165, 8.483, 11.7], [-6.195, 4.057, 11.813], [-2.162, 4.409, 11.854], [2.073, 4.171, 11.945], [-2.415, 6.506, 13.141], [-6.203, 6.136, 13.103], [2.51, 6.258, 13.29], [-2.216, 10.382, 13.291], [-1.618, 1.282, 13.494], [-2.97, 3.08, 13.496], [-4.325, 6.403, 14.308], [0.332, 1.757, 14.439], [-4.032, 10.414, 14.618], [-0.739, 7.475, 14.65], [1.57, 7.779, 14.939], [-0.863, 9.745, 15.053], [2.094, 5.395, 16.948], [-3.422, 8.222, 16.99], [-0.695, 6.883, 17.042], [-0.598, 3.546, 16.967], [-3.375, 4.886, 16.997], [-6.155, 6.311, 16.981], [-0.427, 0.346, 17.495], [-6.05, 3.166, 17.517], [-3.207, 1.713, 17.523], [1.607, 7.765, 17.584], [-4.055, 10.583, 17.578], [-1.253, 9.288, 17.647], [0.198, 5.043, 18.576], [-2.644, 6.463, 18.58], [-5.376, 7.842, 18.57], [0.556, 2.37, 18.667], [-2.186, 3.755, 18.704], [-5.006, 5.156, 18.69], [3.372, 7.962, 19.73], [0.615, 9.316, 19.726], [-2.244, 10.769, 19.734], [1.201, 7.055, 19.795], [-1.602, 8.496, 19.839], [-4.396, 9.86, 19.77], [1.343, 3.893, 20.25], [-1.435, 5.315, 20.258], [-4.24, 6.683, 20.271], [-1.374, 1.981, 20.381], [-4.146, 3.351, 20.374], [-6.931, 4.773, 20.381], [3.328, 7.882, 22.489], [0.537, 9.254, 22.492], [-2.247, 10.666, 22.503], [0.613, 5.976, 22.653], [-2.136, 7.351, 22.643], [-4.944, 8.751, 22.627], [0.758, 2.79, 22.993], [-1.99, 4.2, 23.09], [-4.782, 5.533, 22.966], [-1.45, 1.917, 23.109], [-4.129, 3.252, 23.113], [-6.987, 4.688, 23.106], [1.385, 7.513, 24.218], [-1.385, 8.896, 24.214], [-4.162, 10.294, 24.173], [1.78, 4.816, 24.32], [-1.012, 6.183, 24.35], [-3.777, 7.561, 24.295]]}}, {"contact_face": "(100)", "contact_strains_percent": [-2.4, -3.8], "area_angstrom2": 104.6, "formula": "As30Ga60Mo32S56Sb24", "electron_barrier_eV": 0.26, "hole_barrier_eV": 0.15, "interface_energy_J_per_m2": 0.41, "rough_electron_barriers_at_the_semiconductors_upper_and_lower_faces_from_the_field_in_its_middle_eV": [0.52, 0.01], "k_mesh": [4, 2, 1], "largest_force_eV_per_angstrom": 0.119, "relaxation_settled": true, "thickest_mixed_layer_angstrom": 0.0, "contact_atoms": 88, "contact_atoms_over_3.6_angstrom_from_the_semiconductors": 71, "structure_from_the_learned_potential": {"lattice_angstrom": [[8.351, 0.0, 0.0], [0.0, 12.527, 0.0], [-0.847, 1.696, 42.573]], "species": ["S", "S", "S", "S", "Mo", "Mo", "Mo", "Mo", "S", "S", "S", "S", "Mo", "Mo", "Mo", "Mo", "S", "S", "S", "S", "S", "S", "S", "S", "Ga", "Ga", "Ga", "Ga", "Ga", "Ga", "As", "As", "As", "As", "As", "As", "Ga", "Ga", "Ga", "Ga", "Ga", "Ga", "Sb", "Sb", "Sb", "Sb", "Sb", "Sb", "Ga", "Ga", "Ga", "Ga", "Ga", "Ga", "As", "As", "As", "As", "As", "As", "Ga", "Ga", "Ga", "Ga", "Ga", "Ga", "Sb", "Sb", "Sb", "Sb", "Sb", "Sb", "Ga", "Ga", "Ga", "Ga", "Ga", "Ga", "As", "As", "As", "As", "As", "As", "Ga", "Ga", "Ga", "Ga", "Ga", "Ga", "Sb", "Sb", "Sb", "Sb", "Sb", "Sb", "Ga", "Ga", "Ga", "Ga", "Ga", "Ga", "As", "As", "As", "As", "As", "As", "Ga", "Ga", "Ga", "Ga", "Ga", "Ga", "Sb", "Sb", "Sb", "Sb", "Sb", "Sb", "Ga", "Ga", "Ga", "Ga", "Ga", "Ga", "As", "As", "As", "As", "As", "As", "Ga", "Ga", "Ga", "Ga", "Ga", "Ga", "S", "S", "S", "S", "S", "S", "S", "S", "Mo", "Mo", "Mo", "Mo", "S", "S", "S", "S", "Mo", "Mo", "Mo", "Mo", "S", "S", "S", "S", "S", "S", "S", "S", "Mo", "Mo", "Mo", "Mo", "S", "S", "S", "S", "Mo", "Mo", "Mo", "Mo", "S", "S", "S", "S", "S", "S", "S", "S", "Mo", "Mo", "Mo", "Mo", "S", "S", "S", "S", "Mo", "Mo", "Mo", "Mo", "S", "S", "S", "S"], "cartesian_positions_angstrom": [[1.376, 10.342, -18.033], [1.358, 4.074, -17.887], [1.398, 7.154, -17.794], [1.409, 0.885, -17.75], [7.865, 8.859, -17.252], [7.829, 11.76, -17.224], [7.829, 5.522, -17.111], [7.863, 2.575, -17.076], [6.39, 7.237, -16.312], [6.385, 0.89, -16.284], [6.214, 10.291, -16.367], [6.245, 4.04, -16.214], [2.38, 8.987, -16.312], [2.333, 11.63, -16.247], [2.31, 2.672, -16.199], [2.278, 5.432, -16.173], [3.559, 0.86, -15.233], [3.592, 7.22, -15.241], [0.47, 8.952, -15.054], [0.424, 11.638, -14.971], [3.605, 4.053, -14.901], [0.413, 5.754, -14.674], [0.439, 2.408, -14.659], [3.592, 10.25, -14.743], [3.948, 8.369, -13.278], [0.037, 7.749, -13.208], [0.146, 0.487, -13.197], [0.149, 4.099, -13.094], [4.144, 0.976, -12.989], [4.176, 3.417, -12.751], [6.204, 8.277, -12.06], [6.312, 0.127, -12.011], [6.348, 4.165, -11.829], [2.129, 0.107, -11.784], [2.004, 8.272, -11.773], [2.105, 4.146, -11.605], [6.292, 10.468, -10.671], [6.243, 6.279, -10.508], [2.037, 10.473, -10.49], [6.347, 2.079, -10.438], [2.102, 6.255, -10.327], [2.037, 2.064, -10.275], [4.204, 10.44, -8.991], [8.297, 10.445, -8.923], [4.224, 2.081, -8.863], [8.307, 6.288, -8.86], [4.219, 6.263, -8.835], [8.32, 2.077, -8.745], [-0.012, -0.037, -7.255], [8.34, 4.208, -7.259], [8.341, 8.372, -7.286], [4.189, 12.507, -7.311], [4.189, 4.157, -7.276], [4.187, 8.387, -7.304], [6.264, 0.0, -5.906], [6.264, 4.176, -5.906], [6.264, 8.351, -5.906], [2.088, 12.527, -5.906], [2.088, 4.176, -5.906], [2.088, 8.351, -5.906], [6.264, 10.439, -4.532], [6.264, 2.088, -4.532], [6.264, 6.264, -4.532], [2.088, 10.439, -4.532], [2.088, 2.088, -4.532], [2.088, 6.264, -4.532], [0.0, 10.439, -2.952], [8.351, 2.088, -2.952], [0.0, 6.264, -2.952], [4.176, 10.439, -2.952], [4.176, 2.088, -2.952], [4.176, 6.264, -2.952], [0.0, 0.0, -1.374], [8.351, 4.176, -1.374], [8.351, 8.351, -1.374], [4.176, 12.527, -1.374], [4.176, 4.176, -1.374], [4.176, 8.351, -1.374], [6.264, 0.0, -0.0], [6.264, 4.176, -0.0], [6.264, 8.351, -0.0], [2.088, 12.527, -0.0], [2.088, 4.176, -0.0], [2.088, 8.351, -0.0], [6.264, 10.439, 1.374], [6.264, 2.088, 1.374], [6.264, 6.264, 1.374], [2.088, 10.439, 1.374], [2.088, 2.088, 1.374], [2.088, 6.264, 1.374], [0.0, 10.439, 2.953], [8.351, 2.088, 2.953], [0.0, 6.264, 2.953], [4.176, 10.439, 2.953], [4.176, 2.088, 2.953], [4.176, 6.264, 2.953], [0.0, 0.0, 4.532], [8.351, 4.176, 4.532], [8.351, 8.351, 4.532], [4.176, 12.527, 4.532], [4.176, 4.176, 4.532], [4.176, 8.351, 4.532], [6.264, 0.0, 5.905], [6.264, 4.176, 5.905], [6.264, 8.351, 5.905], [2.088, 12.527, 5.905], [2.088, 4.176, 5.905], [2.088, 8.351, 5.905], [6.292, 10.44, 7.255], [6.276, 2.096, 7.304], [6.276, 6.257, 7.304], [2.072, 10.44, 7.287], [2.069, 2.085, 7.3], [2.068, 6.267, 7.298], [4.204, 10.434, 8.78], [4.168, 6.26, 8.843], [4.169, 2.084, 8.846], [8.336, 10.435, 8.885], [-0.002, 6.253, 8.933], [8.35, 2.093, 8.935], [4.23, 8.38, 10.378], [4.232, 12.487, 10.379], [4.134, 4.173, 10.43], [8.316, 8.368, 10.521], [8.313, 12.503, 10.52], [0.004, 4.174, 10.583], [2.15, 12.447, 11.746], [2.151, 8.417, 11.75], [6.181, 4.173, 11.853], [6.214, 8.384, 11.893], [6.216, 12.477, 11.899], [2.129, 4.169, 11.954], [2.894, 1.939, 12.943], [2.892, 6.396, 12.947], [5.394, 2.077, 12.969], [5.395, 6.269, 12.984], [2.827, 10.436, 13.072], [5.339, 10.431, 13.236], [2.378, 7.156, 15.141], [2.375, 1.188, 15.142], [5.436, 8.832, 15.254], [5.437, 12.052, 15.282], [5.449, 2.654, 15.319], [5.457, 5.7, 15.338], [2.374, 10.44, 15.385], [2.326, 4.179, 15.692], [3.573, 8.654, 16.507], [3.569, 12.226, 16.529], [3.602, 2.47, 16.62], [3.603, 5.888, 16.637], [8.006, 1.045, 16.687], [8.005, 7.322, 16.686], [7.857, 10.441, 16.688], [7.881, 4.181, 16.759], [6.376, 8.785, 17.553], [6.399, 12.103, 17.581], [6.422, 5.856, 17.627], [6.403, 2.509, 17.602], [4.444, 10.439, 18.105], [4.523, 4.181, 18.262], [4.482, 7.337, 18.314], [4.491, 1.036, 18.312], [1.829, 2.622, 18.641], [1.816, 5.754, 18.716], [1.821, 8.879, 18.579], [1.817, 12.016, 18.656], [8.211, 4.081, 19.031], [8.219, 7.426, 19.019], [8.216, 10.335, 18.956], [8.225, 1.15, 19.02], [6.672, 2.623, 19.969], [6.827, 5.752, 19.952], [6.662, 8.912, 19.92], [6.837, 11.991, 19.901], [2.845, 4.095, 20.417], [2.855, 7.408, 20.377], [2.866, 10.334, 20.358], [2.878, 1.152, 20.377], [4.226, 2.643, 21.595], [4.171, 5.744, 21.485], [4.234, 8.882, 21.568], [4.205, 11.989, 21.408], [0.817, 4.158, 21.535], [0.742, 7.35, 21.429], [0.854, 10.413, 21.48], [0.76, 1.084, 21.411], [2.138, 2.51, 22.63], [2.109, 5.858, 22.573], [2.148, 8.77, 22.622], [2.15, 12.113, 22.517], [6.708, 4.192, 23.133], [6.55, 7.276, 23.138], [6.692, 10.399, 22.961], [6.535, 1.08, 23.024], [5.165, 2.728, 24.033], [5.138, 5.628, 24.056], [5.172, 8.975, 23.996], [5.166, 11.89, 23.892], [3.146, 4.189, 24.361], [3.196, 7.289, 24.378], [3.185, 10.456, 24.257], [3.248, 1.018, 24.306]]}, "structure_relaxed_in_r2scan": {"lattice_angstrom": [[8.351, 0.0, 0.0], [0.0, 12.527, 0.0], [-1.004, 1.707, 42.417]], "species": ["S", "S", "S", "S", "Mo", "Mo", "Mo", "Mo", "S", "S", "S", "S", "Mo", "Mo", "Mo", "Mo", "S", "S", "S", "S", "S", "S", "S", "S", "Ga", "Ga", "Ga", "Ga", "Ga", "Ga", "As", "As", "As", "As", "As", "As", "Ga", "Ga", "Ga", "Ga", "Ga", "Ga", "Sb", "Sb", "Sb", "Sb", "Sb", "Sb", "Ga", "Ga", "Ga", "Ga", "Ga", "Ga", "As", "As", "As", "As", "As", "As", "Ga", "Ga", "Ga", "Ga", "Ga", "Ga", "Sb", "Sb", "Sb", "Sb", "Sb", "Sb", "Ga", "Ga", "Ga", "Ga", "Ga", "Ga", "As", "As", "As", "As", "As", "As", "Ga", "Ga", "Ga", "Ga", "Ga", "Ga", "Sb", "Sb", "Sb", "Sb", "Sb", "Sb", "Ga", "Ga", "Ga", "Ga", "Ga", "Ga", "As", "As", "As", "As", "As", "As", "Ga", "Ga", "Ga", "Ga", "Ga", "Ga", "Sb", "Sb", "Sb", "Sb", "Sb", "Sb", "Ga", "Ga", "Ga", "Ga", "Ga", "Ga", "As", "As", "As", "As", "As", "As", "Ga", "Ga", "Ga", "Ga", "Ga", "Ga", "S", "S", "S", "S", "S", "S", "S", "S", "Mo", "Mo", "Mo", "Mo", "S", "S", "S", "S", "Mo", "Mo", "Mo", "Mo", "S", "S", "S", "S", "S", "S", "S", "S", "Mo", "Mo", "Mo", "Mo", "S", "S", "S", "S", "Mo", "Mo", "Mo", "Mo", "S", "S", "S", "S", "S", "S", "S", "S", "Mo", "Mo", "Mo", "Mo", "S", "S", "S", "S", "Mo", "Mo", "Mo", "Mo", "S", "S", "S", "S"], "cartesian_positions_angstrom": [[1.421, 10.318, -17.942], [1.367, 4.056, -17.885], [1.486, 7.12, -17.753], [1.501, 0.877, -17.727], [7.856, 8.746, -17.227], [7.869, 11.847, -17.215], [7.876, 5.608, -17.139], [7.908, 2.45, -17.079], [6.385, 7.2, -16.22], [6.375, 0.88, -16.203], [6.342, 10.288, -16.327], [6.416, 4.02, -16.169], [2.476, 8.974, -16.274], [2.415, 11.618, -16.228], [2.394, 2.709, -16.22], [2.356, 5.353, -16.175], [3.54, 0.878, -15.141], [3.603, 7.148, -15.122], [0.543, 8.95, -15.045], [0.494, 11.623, -14.952], [3.77, 4.036, -14.904], [0.45, 5.734, -14.64], [0.486, 2.387, -14.623], [3.723, 10.234, -14.768], [3.953, 8.356, -13.254], [0.098, 7.713, -13.249], [0.188, 0.486, -13.219], [0.101, 4.075, -13.112], [4.133, 1.001, -12.931], [4.109, 3.444, -12.731], [6.241, 8.258, -12.08], [6.339, 0.126, -12.029], [6.319, 4.165, -11.831], [2.122, 0.09, -11.754], [2.009, 8.268, -11.754], [2.042, 4.147, -11.595], [6.325, 10.461, -10.697], [6.251, 6.28, -10.515], [2.036, 10.464, -10.465], [6.35, 2.075, -10.444], [2.09, 6.245, -10.31], [2.033, 2.061, -10.251], [4.231, 10.431, -9.009], [8.295, 10.44, -8.915], [4.234, 2.082, -8.862], [8.296, 6.29, -8.852], [4.224, 6.256, -8.845], [8.311, 2.076, -8.74], [-0.013, -0.039, -7.255], [8.339, 4.205, -7.258], [8.34, 8.37, -7.28], [4.191, 12.498, -7.318], [4.19, 4.159, -7.274], [4.191, 8.381, -7.313], [6.264, 0.0, -5.906], [6.264, 4.176, -5.906], [6.264, 8.351, -5.906], [2.088, 12.527, -5.906], [2.088, 4.176, -5.906], [2.088, 8.351, -5.906], [6.264, 10.439, -4.532], [6.264, 2.088, -4.532], [6.264, 6.264, -4.532], [2.088, 10.439, -4.532], [2.088, 2.088, -4.532], [2.088, 6.264, -4.532], [0.0, 10.439, -2.952], [8.351, 2.088, -2.952], [0.0, 6.264, -2.952], [4.176, 10.439, -2.952], [4.176, 2.088, -2.952], [4.176, 6.264, -2.952], [0.0, 0.0, -1.374], [8.351, 4.176, -1.374], [8.351, 8.351, -1.374], [4.176, 12.527, -1.374], [4.176, 4.176, -1.374], [4.176, 8.351, -1.374], [6.264, 0.0, -0.0], [6.264, 4.176, -0.0], [6.264, 8.351, -0.0], [2.088, 12.527, -0.0], [2.088, 4.176, -0.0], [2.088, 8.351, -0.0], [6.264, 10.439, 1.374], [6.264, 2.088, 1.374], [6.264, 6.264, 1.374], [2.088, 10.439, 1.374], [2.088, 2.088, 1.374], [2.088, 6.264, 1.374], [0.0, 10.439, 2.953], [8.351, 2.088, 2.953], [0.0, 6.264, 2.953], [4.176, 10.439, 2.953], [4.176, 2.088, 2.953], [4.176, 6.264, 2.953], [0.0, 0.0, 4.532], [8.351, 4.176, 4.532], [8.351, 8.351, 4.532], [4.176, 12.527, 4.532], [4.176, 4.176, 4.532], [4.176, 8.351, 4.532], [6.264, 0.0, 5.905], [6.264, 4.176, 5.905], [6.264, 8.351, 5.905], [2.088, 12.527, 5.905], [2.088, 4.176, 5.905], [2.088, 8.351, 5.905], [6.294, 10.439, 7.251], [6.282, 2.095, 7.299], [6.281, 6.257, 7.299], [2.083, 10.439, 7.289], [2.072, 2.085, 7.298], [2.07, 6.266, 7.295], [4.216, 10.44, 8.792], [4.175, 6.268, 8.837], [4.177, 2.087, 8.841], [8.341, 10.439, 8.867], [0.001, 6.253, 8.923], [8.353, 2.101, 8.924], [4.228, 8.379, 10.389], [4.234, 12.5, 10.39], [4.14, 4.18, 10.416], [8.325, 8.372, 10.482], [8.324, 12.507, 10.481], [0.014, 4.178, 10.56], [2.129, 12.452, 11.737], [2.128, 8.434, 11.743], [6.203, 4.179, 11.856], [6.257, 8.378, 11.904], [6.262, 12.494, 11.91], [2.124, 4.179, 11.943], [2.903, 1.948, 12.911], [2.899, 6.41, 12.919], [5.402, 2.073, 12.948], [5.398, 6.279, 12.958], [2.84, 10.447, 13.03], [5.332, 10.434, 13.131], [2.317, 7.201, 15.123], [2.316, 1.179, 15.117], [5.362, 8.878, 15.274], [5.346, 12.032, 15.294], [5.43, 2.656, 15.299], [5.419, 5.737, 15.322], [2.322, 10.458, 15.294], [2.362, 4.199, 15.546], [3.498, 8.679, 16.501], [3.486, 12.236, 16.519], [3.561, 2.488, 16.564], [3.552, 5.906, 16.595], [7.892, 1.05, 16.592], [7.899, 7.336, 16.601], [7.856, 10.463, 16.58], [7.923, 4.205, 16.64], [6.424, 8.889, 17.571], [6.424, 12.028, 17.581], [6.462, 5.771, 17.598], [6.466, 2.626, 17.587], [4.431, 10.448, 18.107], [4.495, 4.184, 18.193], [4.509, 7.356, 18.243], [4.513, 1.068, 18.235], [1.797, 2.608, 18.533], [1.808, 5.775, 18.591], [1.784, 8.881, 18.495], [1.799, 12.032, 18.541], [8.212, 4.19, 18.974], [8.18, 7.331, 18.957], [8.201, 10.445, 18.918], [8.18, 1.056, 18.946], [6.746, 2.636, 19.925], [6.752, 5.746, 19.932], [6.736, 8.909, 19.906], [6.757, 11.997, 19.907], [2.79, 4.072, 20.293], [2.81, 7.444, 20.268], [2.801, 10.324, 20.258], [2.831, 1.192, 20.263], [4.169, 2.647, 21.501], [4.117, 5.746, 21.353], [4.168, 8.888, 21.482], [4.134, 12.003, 21.296], [0.775, 4.168, 21.449], [0.702, 7.329, 21.327], [0.794, 10.424, 21.42], [0.721, 1.064, 21.31], [2.076, 2.486, 22.552], [2.081, 5.863, 22.48], [2.077, 8.747, 22.55], [2.11, 12.122, 22.444], [6.605, 4.166, 23.002], [6.419, 7.274, 22.974], [6.582, 10.402, 22.86], [6.433, 1.078, 22.89], [5.028, 2.724, 23.893], [5.039, 5.602, 23.932], [5.039, 8.975, 23.868], [5.052, 11.902, 23.771], [3.062, 4.213, 24.273], [3.1, 7.249, 24.279], [3.103, 10.458, 24.197], [3.133, 0.997, 24.222]]}}], "notes_on_the_results": {"notes": ["the chemical potentials given are in the middle of the range that the two crystals allow; the search could add or remove atoms at those, as if from a reservoir, and the interface energy includes what that gained; had the two crystals been their only source, with pure elements left over, the same cells would give about 1.0 J/m², or less if those elements reacted in turn", "at electron barriers under 0.19 eV the Fermi level is inside r²SCAN's own conduction band, whose electrons may hold the barrier up", "at hole barriers under −0.03 eV the Fermi level is inside r²SCAN's own valence band, whose holes may hold the barrier up"]}, "run_times": ["structure search with the learned potential PET-MAD, 3 runs (168 to 208 atoms): 1,054 to 1,819 s each on 16 vCPUs (AMD EPYC).", "r²SCAN relaxation in our DFT code (168 atoms): 1,053 s on 16 vCPUs (AMD EPYC).", "r²SCAN single point in our DFT code (168 atoms): 507 s on 60 vCPUs (AMD EPYC).", "r²SCAN relaxation in our DFT code (202 atoms): 424 s on 60 vCPUs (AMD EPYC).", "r²SCAN single point in our DFT code (202 atoms): 125 s on 60 vCPUs (AMD EPYC)."]}